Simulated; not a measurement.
{"formula": "Cu2BeSnTe4", "space_group": "I-4", "property": "band gap", "method": {"name": "HSE06, without phonons or spin–orbit coupling, but for the values that name the coupling", "program": "dft", "known_error": "In our tests on 80 compounds of Cu or Ag, HSE06 missed the measured gap by 0.35 eV on average, and was usually too narrow."}, "notes": ["The change that spin–orbit coupling makes to the gap is from HSE06 made self-consistent with it.", "Coordinates of k are in the reciprocal axes of the conventional cell.", "The remaining notes are on the crystal's structure and ground state.", "The ground state's two gaps alone don't show whether spin–orbit coupling has inverted the bands."], "values": {"band_gap_eV": 0.76, "gap_type": "indirect", "valence_top_at": "Γ", "conduction_bottom_at": "zone-boundary point k = (0.5, 0.5, 0)", "least_direct_gap_eV": 0.99, "least_direct_gap_at": "Γ", "band_gap_with_spin_orbit_eV": 0.53, "least_direct_gap_with_spin_orbit_eV": 0.74}, "structure": {"cell": {"a": 5.992, "c": 11.876}, "sites": [["Cu", "2a", 0, 0, 0], ["Cu", "2c", 0, 0.5, 0.25], ["Be", "2b", 0, 0, 0.5], ["Sn", "2d", 0, 0.5, 0.75], ["Te", "8g", 0.2251, 0.2591, 0.3866]], "relaxed_in": "r²SCAN+rVV10", "starting_structure": "a calculated one, made by putting other elements into a structure from the Materials Project or the Crystallography Open Database and relaxing it with the learned potential PET-OMat"}, "ground_state": {"method": "r²SCAN+rVV10", "program": "dft", "energy_above_hull_meV_per_atom": 16, "band_gap_eV": 0.26, "band_gap_with_spin_orbit_eV": 0.09, "magnetic_order": "none"}, "run_times": {"this_property": ["HSE06 single point with band energies, 2 runs (8 atoms, 75 k-points): 68 s (bands at 2 k-points) and 77 s (bands at 3 k-points) on 16 vCPUs.", "HSE06 single point (8 atoms, 75 k-points): 32 s on 16 vCPUs (AMD EPYC).", "HSE06+SOC single point with band energies, 2 runs (8 atoms, 75 k-points): 2.5 min (bands at 1 k-point) and 3.4 min (bands at 3 k-points) on 32 vCPUs (AMD EPYC).", "Together these used 3.9 vCPU-hours."]}}